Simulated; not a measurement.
{"formula": "SnS2", "space_group": "P-3m1", "property": "point defect", "of": {"defect": "O on S's site"}, "method": {"name": "r²SCAN+rVV10 supercell at one k-point, searched from several starting structures in PBEsol, corrected for its size, and set against HSE06's band edges", "program": "VASP 6.6.1, with our DFT code for the band edges and the permittivity, and pydefect 0.10.1 for the correction", "known_error": "This sort of defect wasn't checked systematically, but donors' levels deeper than 0.1 eV were 0.4 eV from measured ones on average, and anion vacancies' 0.6 eV, and localised holes were up to 0.8 eV too deep; formation energies were 0.5 eV off for Schottky and Frenkel pairs, nearly all in halides, and a like calculation of neutral oxygen vacancies was 0.8 eV off."}, "notes": ["Charges from +2 to −2 were calculated, in a supercell of 54 atoms whose images lie 11.0 Å apart. There, at one mean-value k-point, away from Γ, VASP relaxed 15 defect structures with PBEsol, and then, with r²SCAN+rVV10, the best at each charge that the defect held. A relaxation stops, often at its first step in the second functional, once it is predicted to gain under 4 meV more in the first or 8 meV in the second, and that gain is counted. One that runs out of steps may have up to 50 meV left. The size correction (after Kumagai and Oba) uses a static permittivity of 5.6 to 17.0 by axis.", "O₂ is taken as no richer than at 1000 K and 1 bar, and all else is at 0 K.", "The remaining notes are on the crystal's structure and ground state.", "The gap in r²SCAN+rVV10 is typically 20 to 30% too narrow, by our tests."], "caution": "Some of these results are doubtful; see the notes after them.", "values": {"host_band_gap_eV": 2.32, "stable_charges": [1, 0], "transition_levels": [{"charges": "+1/0", "above_valence_band_eV": 0.05, "below_conduction_band_eV": 2.27}], "formation_energy_with_fermi_level_at_valence_band_top_eV": {"+2": 0.67, "+1": 0.66, "0": 0.71}, "formation_energy_with_fermi_level_in_mid_gap_eV": 0.71, "growth_for_these_energies": {"favours_the_defect": "most", "chemical_potentials_from_elements_at_0_K_eV": {"O": -2.15, "S": 0.0}, "in_equilibrium_with": ["solid SnO₂ from the Materials Project"]}, "unpaired_electrons": {"+1": 1, "0": 0}}, "structure": {"cell": {"a": 3.661, "c": 5.965}, "sites": [["Sn", "1a", 0, 0, 0], ["S", "2d", "1/3", "2/3", 0.2455]], "relaxed_in": "r²SCAN+rVV10", "starting_structure": "a measured one from the Crystallography Open Database"}, "ground_state": {"method": "r²SCAN+rVV10", "program": "our DFT code", "energy_above_hull_meV_per_atom": 0, "magnetic_order": "none"}, "notes_on_the_results": {"notes": ["Aligned by the mean electrostatic potential, HSE06's valence-band top lies 0.39 eV below r²SCAN+rVV10's, and its conduction-band bottom 0.19 eV above r²SCAN+rVV10's, whose gap is 1.74 eV with the supercell's settings. These values leave out spin–orbit coupling, which hardly changes the ground state's gap. Unless it is said below, a deep level stays put while those edges move, so its depth changes by that edge's shift.", "At the level (+1/0) the hole is localised on a pair of S that were 3.60 Å apart, though it is at the point of spreading. Its energy is taken from the orbital that it empties, in the distorted cell with that orbital filled, since r²SCAN would spread it out, and moves with the valence-band top from r²SCAN to HSE06. In our tests holes that spread this far over their neighbours came out 0.2 to 0.3 eV too deep in a cell of the usual size.", "At a charge of 0, it has 3 Sn at 2.17 Å, where S had 3 Sn at 2.57 Å, and lies 0.7 Å off the site. At a charge of +1 the defect has the localised hole. It is shared by two S, which close from 3.60 to 3.42 Å and hold 31% and 26% of its orbital.", "At a charge of +2 it or the atoms near it can rearrange, but the best such structure that was found misses being stable by 0.00 eV where it comes nearest: it has 1 S at 1.72 Å and 2 Sn at 2.14 Å, where S had 3 Sn at 2.57 Å (of which 1 Sn is now 3.49 Å away), and lies 2.2 Å off the site.", "These further numbers aren't settled. The distortion that traps the hole costs 0.33 eV, so that its light would peak at 1.95 eV.", "At a charge of +1 the hole is no deeper than so loose a carrier can come out too deep, so it may not be localised at all. The level (+1/0) lies so near the valence-band top that the charge +1 may not be stable. An electron that might trap itself beside it wasn't sought. Only the nearest neighbours are listed, so longer bonds may be left out."]}, "run_times": {"this_property": ["Our DFT code, r²SCAN single point, 2 runs (3 atoms): 3 s (196 k-points) and 4 s (700 k-points) on 4 vCPUs.", "Our DFT code, r²SCAN single point with band energies, 4 runs (3 atoms): from 3 s (196 k-points, bands at 32 k-points) to 7 s (288 k-points, bands at 4 k-points) on 4 vCPUs, summing to 18 s.", "Our DFT code, HSE06 single point with band energies (3 atoms, 196 k-points, bands at 3 k-points): 13 s on 16 vCPUs (AMD EPYC).", "Our DFT code, r²SCAN DFPT Γ-point phonons, permittivity and Born charges with their ground state (3 atoms, 243 k-points, further k-points of its own for the field's response): 20 s on 4 vCPUs (AMD EPYC).", "pydefect, finite-size charge corrections, 22 runs: 2 to 10 s each on 4 vCPUs, summing to 74 s.", "Its runs, timed or not, include those on the perfect crystal, and any on an element, but not those behind its hull of competing phases."]}}